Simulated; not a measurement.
{"formula": "RbGaSiO4", "space_group": "P31c", "property": "Bader charges", "method": {"name": "r²SCAN, with Bader's analysis of the density", "program": "our DFT code", "known_error": "In our tests on over 100 crystals, our DFT code's and VASP's mean charges of an element differed by 0.01 e in the median, and by about 0.3 e at most, in perchlorates, where our DFT code's match a calculation with all the electrons."}, "notes": ["A Bader charge is not an oxidation state: in a salt it's usually smaller, and in an alloy it also counts how the atoms share the space.", "Our own script averages the atoms' charges, and gives any maximum of the density on a bond between two like atoms of a non-metal or metalloid to those atoms.", "The remaining notes are on the crystal's structure and ground state.", "The gap in r²SCAN is typically 20 to 30% too narrow, by our tests."], "caution": "The crystal's structure or ground state is in some doubt; see the notes after the results.", "structure": {"cell": {"a": 5.278, "c": 8.971}, "sites": [["Rb", "2a", 0, 0, 0], ["Ga", "2b", "1/3", "2/3", 0.1924], ["Si", "2b", "1/3", "2/3", 0.8086], ["O", "2b", "1/3", "2/3", 0.989], ["O", "6c", 0.0243, 0.3953, 0.7503]], "relaxed_in": "r²SCAN", "starting_structure": "a calculated one, made by putting other elements into a structure from the Materials Project or the Crystallography Open Database and relaxing it with the learned potential PET-OMat"}, "values": {"mean_charges_e": {"Rb": 0.88, "Ga": 2.02, "Si": 3.33, "O": -1.56}, "mean_basin_volumes_Å3": {"Rb": 24.9, "Ga": 8.7, "Si": 2.8, "O": 17.3}}, "ground_state": {"method": "r²SCAN", "program": "our DFT code", "energy_above_hull_meV_per_atom": 6, "magnetic_order": "none"}, "notes_on_the_results": {"notes": ["The basins leave out 2% of the cell, where the density is under 0.001 electrons per bohr³.", "The remaining notes are on the crystal's structure and ground state.", "The crystal lies 6 meV per atom above another structure of this formula, one built by analogy with a form of RbAlSiO₄, in space group Pna2_1."]}, "run_times": {"this_property": ["Our DFT code, r²SCAN single point with Bader charges (14 atoms, 245 k-points): 16 s on 4 vCPUs (Intel Xeon)."]}}